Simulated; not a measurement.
{"formula": "AcZnGeH", "space_group": "P3m1", "property": "spin–orbit splittings at the band edges", "method": {"name": "r²SCAN with spin–orbit coupling", "program": "dft", "known_error": "In our tests on 11 semiconductors with no atom heavier than tellurium, r²SCAN's split-off energies were typically 5% under the measured ones (in Carrier and Wei, arXiv:cond-mat/0403409), while its gaps are usually too narrow, and its spin splittings have had only one test against measurement (Sakano et al., arXiv:1205.3005)."}, "notes": ["The bands, and so the gap, were made self-consistent with spin–orbit coupling, with no atom moved.", "Coordinates of k are in the reciprocal axes of the conventional cell."], "values": {"r²SCAN_gap_without_the_coupling_eV": 0.54, "r²SCAN_gap_with_the_coupling_eV": 0.48, "valence_top_at": "near k = (0, 0, 0.49)", "conduction_bottom_at": "Γ", "valence_spin_splitting_meV": 2, "valence_spin_splitting_coefficient_α_eV_Å": 0.13, "conduction_spin_splitting_meV": 1, "conduction_spin_splitting_coefficient_α_eV_Å": 0.18}, "structure": {"cell": {"a": 4.341, "c": 4.672}, "sites": [["Ac", "1a", 0, 0, 0], ["Zn", "1b", "1/3", "2/3", 0.4708], ["Ge", "1c", "2/3", "1/3", 0.5299], ["H", "1b", "1/3", "2/3", 0.0771]], "relaxed_in": "r²SCAN", "starting_structure": "a calculated one from the Alexandria database"}, "ground_state": {"method": "r²SCAN", "program": "dft", "energy_above_hull_meV_per_atom": 0, "magnetic_order": "none"}, "notes_on_the_results": {"notes": ["Without the coupling, neither edge is a threefold level that lies clear of the other bands, so no split-off energy is given.", "Spins at the valence edge: the band's two branches lie 1.8 meV apart. The edge lies 0.007 Å⁻¹ from A, where time reversal makes them meet, and under 1 meV higher than the band there. Near A they part by 2αk, with a linear coefficient α of 0.13 eV Å along [0 0 1] and next to nothing across it. The two branches carry next to no spin.", "Spins at the conduction edge: the band's two branches lie within 1 meV of each other. Near Γ they part by 2αk, with a linear coefficient α of 0.18 eV Å across [0 0 1] and next to nothing along it. The spins circle round the point at right angles to k, in Rashba's pattern. Their component along any one axis makes up at most 50% of their squared length, with each direction of k weighted by its splitting squared. Rashba's pattern makes up 100% of the spins' squared length, with the same weights.", "The remaining notes are on the crystal's structure and ground state.", "At its size, the gap in r²SCAN is typically 20 to 40% too narrow, by our tests, and can be under half the real one."]}, "run_times": {"this_property": ["r²SCAN+SOC single point with band energies (4 atoms, 180 k-points, with a search for the band edges over many further k-points): 1.7 min on 4 vCPUs (Intel Xeon)."]}}